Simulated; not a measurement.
{"formula": "Ba2Mg2Sb2O", "space_group": "P6_3/mmc", "property": "Mössbauer parameters", "of": {"nucleus": "121Sb"}, "method": {"name": "r²SCAN+rVV10", "program": "dft", "known_error": "In our tests its isomer shifts missed 16 measured ones by 0.5 mm/s on average, and its quadrupole couplings missed 83 measured ones of various elements, three of them Sb's, by 10% in the median."}, "notes": ["The parameters are for atoms at rest. Velocities are for the γ ray of 37.13 keV. The coupling is eQVzz, for the ground level's tabulated quadrupole moment Q of −543 mb (Stone, IAEA, INDC(NDS)-0833, 2021).", "The isomer shift is against InSb, from the density at the nucleus by a straight line that is fitted to the measured shifts of 16 sites. In our tests that line put InSb itself at +0.47 mm/s, and not at zero. How well it ranks similar crystals hasn't been tested.", "Spin–orbit coupling is left out, which can move the gradients at and beside Sb. In our tests it moved some heavy elements' by next to nothing, and Bi's in Bi₂Se₃ by over half.", "The remaining notes are on the crystal's structure and ground state.", "Without spin–orbit coupling, a narrow gap in r²SCAN+rVV10 of a compound of Sb, Te, Hg or Tl can be too wide as well as too narrow.", "With spin–orbit coupling a gap in r²SCAN+rVV10 is usually too narrow, so it needn't be nearer the real one than the gap without."], "values": {"sites": {"Sb": {"isomer_shift_mm_per_s": 1.61, "quadrupole_coupling_mm_per_s": 3.74, "Vzz_1e21_V_per_m2": -8.53, "asymmetry": 0, "Vzz_axis": "along c"}}}, "structure": {"cell": {"a": 4.773, "c": 20.07}, "sites": [["Ba", "2a", 0, 0, 0], ["Ba", "2b", 0, 0, 0.25], ["Mg", "4f", "1/3", "2/3", 0.1523], ["Sb", "4f", "1/3", "2/3", 0.6116], ["O", "2c", "1/3", "2/3", 0.25]], "relaxed_in": "r²SCAN+rVV10", "starting_structure": "a calculated one from the Open Quantum Materials Database"}, "ground_state": {"method": "r²SCAN+rVV10", "program": "dft", "energy_above_hull_meV_per_atom": 78, "magnetic_order": "none"}, "notes_on_the_results": {"notes": ["By Löwdin's projections, Sb's valence shell holds 1.61 s and 4.43 p electrons, of which the p orbital along the axis of Vzz holds 1.48 electrons, and the two across it 1.47 each on average. These counts move charge from anions to cations, so they compare only between sites with like neighbours, and to about 0.03 electron. In our tests an imbalance of under 0.2 electron followed the gradient poorly. In a few test crystals an s electron was worth about −19 mm/s of shift, and a p electron +1."]}, "run_times": {"this_property": ["r²SCAN+rVV10 single point with electric field gradients (14 atoms, 128 k-points): 25 s on 4 vCPUs (AMD EPYC).", "r²SCAN+rVV10 single point (14 atoms, 128 k-points): 35 s on 4 vCPUs (AMD EPYC).", "Together these used 4.0 vCPU-minutes."]}}